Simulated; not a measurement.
{"formula": "Na2Ga2TeSe3", "space_group": "C2", "property": "refractive index and optical absorption", "method": {"name": "r²SCAN+rVV10 by independent particles, moved to HSE06's gap, without excitons, local fields, phonons or spin–orbit coupling", "program": "dft", "known_error": "In our tests on 54 crystals with direct gaps over 1.2 eV, it missed the refractive index measured below the gap by 3% on average, while Abbe numbers were about a quarter too high, and absorption near the edge was often only half the measured."}, "notes": ["If p, d or f levels of Te form a band edge, spin–orbit coupling mixes them, which can shrink the spread between polarisations.", "The onsets share the error of HSE06's gap. In our tests on 150 semiconductors to which it gave 1 to 4 eV, HSE06 missed the measured gap by 0.3 eV on average, and was up to about 1 eV too narrow in ionic ones.", "The remaining notes are on the crystal's structure and ground state.", "The gap in r²SCAN+rVV10 is typically 20 to 30% too narrow, by our tests."], "caution": "Some of these results are doubtful; see the notes after them.", "values": {"refractive_index_at_long_wavelengths": 2.36, "electronic_permittivity": 5.56, "refractive_index_at_589_nm": 2.53, "refractive_index_at_589_nm_by_polarisation": {"at 10° from a": 2.46, "along b": 2.55, "nearly perpendicular to the ab plane": 2.57}, "birefringence_at_long_wavelengths": 0.11, "birefringence_at_589_nm": 0.117, "abbe_number": null, "onset_of_direct_absorption_at_1_per_μm_eV": 2.84, "onset_above_band_gap_eV": 0.14, "onset_of_direct_absorption_at_10_per_μm_eV": 3.63, "direct_absorption_at_589_nm_per_μm": 0, "efficiency_of_an_ideal_solar_cell_0.5_μm_thick_by_direct_absorption_percent": 6.5}, "structure": {"cell": {"a": 11.492, "b": 6.699, "c": 6.849, "beta": 123.91}, "sites": [["Na", "4c", 0.1492, 0, 0.8829], ["Ga", "4c", 0.1287, 0.4694, 0.3864], ["Te", "2a", 0, 0.6793, 0], ["Se", "2b", 0, 0.2759, 0.5], ["Se", "4c", 0.2497, 0.7195, 0.6875]], "relaxed_in": "r²SCAN+rVV10", "starting_structure": "a calculated one, made by putting other elements into a structure from the Materials Project or the Crystallography Open Database and relaxing it with the learned potential PET-OMat"}, "ground_state": {"method": "r²SCAN+rVV10", "program": "dft", "energy_above_hull_meV_per_atom": 16, "magnetic_order": "none"}, "notes_on_the_results": {"notes": ["Every transition is moved up by 0.41 eV, which makes the least direct gap 2.69 eV, as in HSE06. That is also its band gap.", "The transition across r²SCAN+rVV10's least direct gap, at Γ, is allowed: its Kane energy 2|p|²/m is 3.02 eV, as a mean over polarisations.", "Some polarisation reaches 1 per μm at 2.71 eV, and at 3.28 eV all of them do, a spread of 0.56 eV. The first polarisation lies perpendicular to the bc plane and the last along c, 89° apart.", "Up to 10 eV, the mean ε₂, smoothed by 0.1 eV, has peaks of 8.0 at 4.1 eV, 9.3 at 5.3 eV and 8.9 at 6.5 eV.", "The mean index rises by 0.1568 from 656 to 486 nm, for an Abbe number of 9.8, which doesn't count, since the crystal absorbs at or near those wavelengths.", "Sunlight (AM1.5G) offers 4.1 mA/cm² above the band gap of 2.69 eV, of which a film 500 nm thick on a mirror, with no reflection at its front, absorbs 3.0. With only the radiative loss of a perfect absorber with that gap, a film's efficiency would be 6.5%.", "Spin–orbit coupling, which is left out, narrows the least direct gap by 0.09 eV, and may move the onsets by as much."]}, "run_times": {"this_property": ["HSE06 single point with band energies (8 atoms, 48 k-points, bands at 3 k-points): 30 s on 16 vCPUs (Intel Xeon).", "r²SCAN+rVV10 single point with independent-particle optics (8 atoms, 72 k-points, 36-point k-mesh for the optics, 94 bands, k·p interpolation between the k-points): 54 s on 4 vCPUs (Intel Xeon).", "r²SCAN+rVV10 single point with independent-particle optics (8 atoms, 72 k-points, 1 k-point for the optics, 16 empty bands): 66 s on 4 vCPUs (Intel Xeon).", "Together these used 16 vCPU-minutes."]}}